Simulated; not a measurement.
{"formula": "TlSe", "space_group": "I4/mcm", "property": "the gap in a hybrid whose exact exchange follows the crystal's screening at every distance", "method": {"name": "a range-separated dielectric-dependent hybrid, starting from the crystal as relaxed in r²SCAN+rVV10", "program": "dft", "run_in": "DD-RSH-CAM", "by_quantity": ["band gap: DD-RSH-CAM; without spin–orbit coupling, which may invert its bands"], "in_general": "DD-RSH-CAM (Chen et al., 2018, Phys. Rev. Materials 2, 073803) has full exact exchange at short range, and at long range a share 1/ε∞, by r²SCAN. Elements beyond Ni bring spin–orbit coupling, except beside some lanthanides. Zero-point motion is omitted. On 37 semiconductors without O or Cu, at measured cells, its mean error was 0.16 eV, and plain HSE06's 0.22. Many oxides' gaps are 0.5 to 1 eV too wide. The DFT code gives the permittivity, the screening and the levels. Our own scripts fit the range, and find the band edges, taking levels between the k-mesh's points from a like hybrid of shorter range."}, "caution": "Some of these results are doubtful; see the notes after them.", "values": {"band_gap_by_DD-RSH-CAM_in_eV": null, "excess_of_the_least_direct_gap_over_the_band_gap_by_DD-RSH-CAM_in_eV": null, "electronic_permittivity_by_r²SCAN": 10.74, "inverse_range_of_the_screening_in_Å⁻¹": 1.19}, "structure": {"cell": {"a": 8.023, "c": 7.027}, "sites": [["Tl", "4a", 0, 0, 0.25], ["Tl", "4b", 0, 0.5, 0.25], ["Se", "8h", 0.1802, 0.6802, 0]], "relaxed_in": "r²SCAN+rVV10", "starting_structure": "a measured one from the Crystallography Open Database"}, "notes_on_the_results": {"notes": ["The DFT code calculated the crystal as relaxed in r²SCAN+rVV10, with no atom moved, and made its orbitals self-consistent in the dielectric-dependent hybrid DD-RSH-CAM. Here its share of exact exchange falls from 100% at short range to 9.3% at long range, and the rest is PBE's. The share is half way down when two electrons are 0.40 Å apart.", "The share at long range is the inverse of the electronic permittivity, which by perturbation theory in r²SCAN is 10.7, the mean of the principal values 10.0, 10.0 and 12.1.", "The inverse range, μ = 1.19 Å⁻¹, is fitted to the screening, as calculated at 938 wavevectors in the random-phase approximation on r²SCAN's bands.", "Band gap in DD-RSH-CAM, without spin–orbit coupling: 0.50 eV, indirect, from the zone-boundary point k = (1, 0, 0) to a point near k = (0.5, 0.5, 0.26). The least direct gap is 1.06 eV, at a point near k = (0, 0, 0.86). Here k is in the reciprocal axes of the conventional cell.", "The gap with the coupling isn't given. The coupling leaves r²SCAN with a gap of only 0.13 eV, so this calculation can't rule out that it inverts the bands, which this hybrid would misjudge."]}, "run_times": {"this_calculation": ["r²SCAN DFPT permittivity and Born charges with their ground state (8 atoms, 5×5×5 k-mesh, 6×6×6 k-mesh for the field's response in a reduced basis): 2.1 min on 16 vCPUs (AMD EPYC).", "RPA@r²SCAN dielectric matrix at one q-point with its ground state (8 atoms, 3 k-points, 943 empty bands, 150 eV screening cutoff): 24 s on 16 vCPUs (AMD EPYC).", "DD-RSH-CAM single point (8 atoms, 4×4×4 k-mesh): 45 s on 16 vCPUs (AMD EPYC).", "DD-RSH-CAM's screened stand-in single point with band energies (8 atoms, 4×4×4 k-mesh, bands at 3 k-points): 57 s on 16 vCPUs (AMD EPYC).", "r²SCAN+SOC single point with band energies (8 atoms, 45 k-points, with a search for the band edges over many further k-points): 2.2 min on 16 vCPUs (AMD EPYC).", "Together these used 1.7 vCPU-hours."]}}